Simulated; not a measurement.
{"formula": "Rb2NaNp3O12", "space_group": "R-3m", "property": "refractive index and optical absorption", "method": {"name": "r²SCAN with spin–orbit coupling, by independent particles, with the shift that would give HSE06's gap without the coupling, and without excitons, local fields or phonons", "program": "dft", "known_error": "In our tests it missed 15 measured gaps of compounds of Tl, Pb or Bi by 0.4 eV on average, mostly too low, and eight refractive indices were 4% too high."}, "notes": ["Each transition is smeared by 0.1 eV, which limits how well an onset is placed.", "The remaining notes are on the crystal's structure and ground state.", "Where empty 5f levels set the gap, that in r²SCAN can be far narrower than a hybrid functional's, and we haven't tested it against measurement.", "With spin–orbit coupling a gap in r²SCAN is usually too narrow, so it needn't be nearer the real one than the gap without."], "caution": "Some of these results are doubtful; see the notes after them.", "structure": {"cell": {"a": 8.028, "c": 17.417}, "sites": [["Rb", "6c", 0, 0, 0.3817], ["Na", "3a", 0, 0, 0], ["Np", "9d", 0.5, 0, 0.5], ["O", "18h", 0.1279, 0.8721, 0.1763], ["O", "18h", 0.1529, 0.8471, 0.9372]], "relaxed_in": "r²SCAN", "starting_structure": "a calculated one from the Alexandria database"}, "values": {"refractive_index_at_long_wavelengths": 2.05, "electronic_permittivity": 4.21, "refractive_index_at_589_nm": 2.21, "refractive_index_at_589_nm_by_polarisation": {"across c": 2.3, "along c": 2.01}, "birefringence_at_long_wavelengths": 0.156, "birefringence_at_589_nm": 0.298, "abbe_number": null, "onset_of_direct_absorption_at_1_per_μm_eV": 2.52, "onset_above_band_gap_eV": 0.21, "onset_of_direct_absorption_at_10_per_μm_eV": 2.98, "direct_absorption_at_589_nm_per_μm": 0, "efficiency_of_an_ideal_solar_cell_0.5_μm_thick_by_direct_absorption_percent": 11.7}, "ground_state": {"method": "r²SCAN", "program": "dft", "energy_above_hull_meV_per_atom": 66, "magnetic_order": "none"}, "notes_on_the_results": {"notes": ["Every transition is moved up by 1.51 eV, which without the coupling would make the least direct gap 2.72 eV, as in HSE06. The coupling narrows r²SCAN's least direct gap by 0.41 eV, to 0.80 eV, which the shift makes 2.31 eV. It narrows r²SCAN's band gap by 0.41 eV, and the same change turns the 2.72 eV in HSE06 into 2.31 eV.", "Some polarisation reaches 1 per μm at 2.51 eV, and at 2.91 eV all of them do, a spread of 0.40 eV. By axis, it is first reached at 2.51 eV across c and 2.91 eV along c.", "Up to 9 eV, the mean ε₂, smoothed by 0.1 eV, has 5 peaks, of which the lowest in energy and the most prominent are 2.4 at 3.2 eV, 3.6 at 4.5 eV, 2.9 at 5.7 eV and 3.2 at 7.2 eV.", "The mean index rises by 0.2341 from 656 to 486 nm, for an Abbe number of 5.2, which doesn't count, since the crystal absorbs at or near those wavelengths.", "Sunlight (AM1.5G) offers 8.8 mA/cm² above the band gap of 2.31 eV, of which a film 500 nm thick on a mirror, with no reflection at its front, absorbs 6.3. With only the radiative loss of a perfect absorber with that gap, a film's efficiency would be 11.7%. That is as uncertain as the absorption near the edge.", "Without the coupling, by the same functional and shift, absorption would reach 1 per μm at 3.01 eV, which is 0.29 eV above its band gap of 2.72 eV; the spread between polarisations would be 0.66 eV; the index at 589 nm would be 2.18; a film's efficiency would be 5.1%.", "With an empty 5f shell, the real absorption can begin far under HSE06's gap. UO₃'s begins about 1 eV under it (Wei et al., Chem. Sci. 16, 6744, 2025), and uranyl salts absorb from 2.5 eV (Skrodzki et al., Sci. Rep. 8, 11629, 2018), though our HSE06 gives UO₂F₂ a gap of 5.0 eV. The shift exceeds the unshifted direct gap with the coupling, so the strength of the absorption near the edge is uncertain. r²SCAN misplaces the f levels of Np, so the transitions from or to them are unreliable."]}, "run_times": {"this_property": ["HSE06 single point (18 atoms, 4×4×4 k-mesh): 69 s on 16 vCPUs (Intel Xeon).", "r²SCAN+SOC single point with band energies (18 atoms, 3×3×3 k-mesh, with a search for the band edges over many further k-points): 3.8 min on 16 vCPUs (Intel Xeon).", "r²SCAN+SOC single point with independent-particle optics (18 atoms, 108 k-points, 2,916-point k-mesh for the optics, 202 empty bands): 47 min on 32 vCPUs (Intel Xeon).", "r²SCAN single point with independent-particle optics (18 atoms, 108 k-points, 2,916-point k-mesh for the optics, 101 empty bands): 6.7 min on 16 vCPUs (Intel Xeon).", "r²SCAN single point with independent-particle optics (18 atoms, 4×4×4 k-mesh, 101 empty bands, k·p interpolation between the k-points): 8.2 min on 4 vCPUs (Intel Xeon).", "Together these used 28 vCPU-hours."]}}